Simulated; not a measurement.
{"formula": "Rb10Te4S", "space_group": "I4/m", "property": "relaxed structure and formation energy", "method": {"name": "r²SCAN+rVV10", "program": "dft"}, "notes": ["A learned potential took the relaxation's first steps, and DFT finished it. No distortion of lower symmetry was looked for, except any that an order of spins or orbitals brings, so the crystal may be unstable against one.", "The values with spin–orbit coupling rest on a further run, with no atom moved. All the others leave it out.", "The hull is built from a list of measured and predicted phases of these elements, in the same method. Most of those were relaxed by a learned potential and then loosely by DFT, which in a few left the potential's cell as it was.", "A label such as Rb1 counts that element's sites, in the structure's order.", "The formation energy is relative to bcc Rb, trigonal Te and orthorhombic S₈.", "Our list of phases has no other structure of this formula, so none was compared.", "The gap in r²SCAN+rVV10 is typically 20 to 30% too narrow, by our tests.", "With spin–orbit coupling a gap in r²SCAN+rVV10 is usually too narrow, so it needn't be nearer the real one than the gap without."], "values": {"formation_energy_eV_per_atom": -1.189, "energy_above_hull_meV_per_atom": 15, "cohesive_energy_eV_per_atom": 2.62, "band_gap_eV": 2.22, "gap_is_direct": false, "least_direct_gap_eV": 2.25, "density_g_per_cm3": 3.23, "volume_Å3_per_atom": 47.95, "magnetic_order": "none", "formation_energy_with_spin_orbit_eV_per_atom": -1.185, "band_gap_with_spin_orbit_eV": 2.05, "least_direct_gap_with_spin_orbit_eV": 2.14, "dimensions_of_bonding": 3, "is_polar": false, "nearest_neighbours_Å": {"Rb–S": 3.43, "Rb–Te": 3.63}, "neighbours": {"Rb1": "4 Te at 3.64 Å [RbTe₄ tetrahedron]", "Rb2": "1 S at 3.43 Å and 3 Te (1 at 3.63 and 2 at 3.66 Å) [RbSTe₃ tetrahedron, angles 106 to 112°]", "Te": "8 Rb (2 at 3.63, 2 at 3.64 and 4 at 3.66 Å) [TeRb₈ cube]", "S": "8 Rb at 3.43 Å [SRb₈ cube]"}, "shortest_distances_of_other_pairs_Å": {"Rb–Rb": 3.95}, "lowest_mixture_of_other_formulas": [{"formula": "Rb2Te", "space_group": "Pnma", "share_of_atoms": 0.8, "formation_energy_eV_per_atom": -1.198, "structure_is_from": "the Materials Project"}, {"formula": "Rb2S", "space_group": "Fm-3m", "share_of_atoms": 0.2, "formation_energy_eV_per_atom": -1.227, "structure_is_from": "the Materials Project"}], "energy_above_that_mixture_meV_per_atom": 15}, "structure": {"cell": {"a": 13.142, "c": 8.329}, "sites": [["Rb", "4d", 0, 0.5, 0.25], ["Rb", "16i", 0.0954, 0.1907, 0.2369], ["Te", "8h", 0.2034, 0.3989, 0], ["S", "2a", 0, 0, 0]], "relaxed_in": "r²SCAN+rVV10", "before_relaxation": {"source": "a calculated one from the Alexandria database", "space_group": "I4/m", "cell": {"a": 13.35, "c": 8.45}, "sites": [["Rb", "4d", 0, 0.5, 0.25], ["Rb", "16i", 0.0957, 0.1912, 0.2384], ["Te", "8h", 0.2029, 0.3987, 0], ["S", "2a", 0, 0, 0]]}}, "notes_on_the_results": {"notes": ["The relaxed crystal is itself among the listed phases, one from Alexandria.", "No moments survive from a start with parallel spins.", "The band gap is indirect, from the zone-boundary point k = (1, 0, 0) to Γ. The least direct gap lies at Γ. Here k is in the reciprocal axes of the conventional cell."], "on_the_method": {"known_error": "On compounds with a large volume per atom in our tests, it missed measured formation enthalpies by 0.06 eV per atom and volumes by 1.7% on average. Its competing phases and elements may have used any of our builds. Put on one zero, their energies agreed within 0.13 meV per atom in nine of ten, but about one magnetic run in fifty ended in another state."}}, "run_times": {"relaxation_and_ground_state": ["The learned potential PET-MAD, first guess at the structure, which DFT may not use (15 atoms): 10 s on 4 vCPUs (AMD EPYC).", "r²SCAN+rVV10 single point (15 atoms, 3×3×3 k-mesh, spin-polarised): 10 s on 16 vCPUs (Intel Xeon).", "r²SCAN+rVV10 single point (15 atoms, 3×3×3 k-mesh): 22 s on 4 vCPUs (Intel Xeon).", "r²SCAN+rVV10 relaxation, 2 runs (15 atoms): 12 s (48 k-points, 2 steps) and 14 s (3×3×3 k-mesh, 5 steps) on 16 vCPUs (Intel Xeon).", "r²SCAN+rVV10 single point with band energies, 2 runs (15 atoms, 3×3×3 k-mesh): 14 s (bands at 26 k-points) and 15 s (bands at 11 k-points) on 16 vCPUs (Intel Xeon).", "r²SCAN+rVV10+SOC single point with band energies, 2 runs (15 atoms, 3×3×3 k-mesh): 23 s (bands at 7 k-points) and 28 s (with a search for the band edges over many further k-points) on 16 vCPUs (Intel Xeon).", "Together these used 33 vCPU-minutes."]}}